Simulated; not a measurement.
{"formula": "Mg2GeS4", "space_group": "Pnma", "property": "Seebeck coefficient against doping and temperature", "of": {"carriers": "electrons"}, "method": {"name": "Boltzmann equation at a constant relaxation time, on HSE06's bands with spin–orbit coupling, as our own script fitted them to its levels and r²SCAN's", "program": "The DFT code and BoltzTraP2 26.3.1", "known_error": "In our only tests with gaps over 1 eV in r²SCAN, on three oxides and TiCoSb, whose gaps reach 2.2 eV, it fell short of all 14 measured coefficients, typically by a third. Our checks add no k-points between the lines that a note describes, so a value can occasionally be off by several times what they show, above all where many bands cross near an edge, as in a supercell."}, "notes": ["Each mass is that of one parabolic band with as many electrons and the same conductivity or Seebeck coefficient.", "The values without an axis are for grains of all orientations side by side.", "While one sign of carrier conducts, the coefficient depends on how the relaxation time changes with energy, and not on its length. The second set of values has scattering in proportion to the density of states, which in doped crystals missed measurements by more, nearly always falling short, and sometimes had the wrong sign.", "Doping only moves the Fermi level in the static crystal's bands, which is crude at 10²¹ per cm³. Phonon drag and polarons are left out, and whether the crystal can be so doped or so heated isn't calculated.", "The remaining notes are on the crystal's structure and ground state.", "The gap in r²SCAN is typically 20 to 30% too narrow, by our tests."], "structure": {"cell": {"a": 12.83, "b": 7.463, "c": 6.024}, "sites": [["Mg", "4a", 0, 0, 0], ["Mg", "4c", 0.2307, 0.25, 0.4957], ["Ge", "4c", 0.4107, 0.25, 0.913], ["S", "4c", 0.0685, 0.25, 0.744], ["S", "4c", 0.4075, 0.25, 0.2763], ["S", "8d", 0.167, 0.5179, 0.2492]], "relaxed_in": "r²SCAN", "starting_structure": "a calculated one from the Materials Project"}, "values": {"net_doping_per_cm3": [1e+18, 1e+19, 1e+20, 1e+21], "seebeck_coefficient_microvolt_per_K": {"300 K": [-482, -288, -127, -32], "600 K": [-590, -393, -208, -63], "900 K": [-647, -449, -257, -89]}, "seebeck_coefficient_with_scattering_by_density_of_states_microvolt_per_K": {"300 K": [-422, -228, -68, -2], "600 K": [-516, -320, -138, -25], "900 K": [-576, -378, -188, -45]}, "seebeck_coefficient_by_axis_microvolt_per_K": {"a": {"300 K": [-486, -293, -132, -15], "600 K": [-591, -394, -206, -39], "900 K": [-638, -440, -244, -59]}, "b": {"300 K": [-490, -296, -136, -47], "600 K": [-607, -410, -226, -82], "900 K": [-669, -472, -279, -108]}, "c": {"300 K": [-474, -280, -115, -19], "600 K": [-572, -375, -188, -44], "900 K": [-626, -428, -235, -72]}}, "conductivity_over_relaxation_time_1e18_per_ohm_m_s": {"300 K": [0.048, 0.48, 4.4, 30], "600 K": [0.042, 0.41, 3.9, 27], "900 K": [0.036, 0.35, 3.4, 25]}, "conductivity_over_relaxation_time_by_axis_1e18_per_ohm_m_s": {"a": {"300 K": [0.032, 0.32, 3.0, 20], "600 K": [0.029, 0.29, 2.8, 17], "900 K": [0.024, 0.24, 2.3, 15]}, "b": {"300 K": [0.051, 0.51, 4.9, 44], "600 K": [0.049, 0.49, 4.8, 42], "900 K": [0.046, 0.46, 4.5, 40]}, "c": {"300 K": [0.061, 0.6, 5.2, 25], "600 K": [0.047, 0.47, 4.2, 23], "900 K": [0.037, 0.36, 3.4, 21]}}, "fermi_level_above_the_conduction_band_bottom_eV": {"300 K": [-0.08, -0.02, 0.07, 0.27], "600 K": [-0.22, -0.1, 0.03, 0.26], "900 K": [-0.39, -0.21, -0.02, 0.24]}, "conductivity_mass_in_electron_masses": {"300 K": [0.59, 0.59, 0.64, 0.95], "600 K": [0.68, 0.68, 0.72, 1.0], "900 K": [0.79, 0.8, 0.83, 1.1]}, "seebeck_mass_in_electron_masses": {"300 K": [0.92, 0.93, 1.0, 1.1], "600 K": [1.1, 1.1, 1.1, 1.1], "900 K": [1.1, 1.1, 1.1, 1.0]}, "highest_power_factor_over_relaxation_time_1e10_W_per_m_K2_s": {"300 K": 7.4, "600 K": 19, "900 K": 28}, "doping_at_that_power_factor_per_cm3": {"300 K": 2e+20, "600 K": 2e+20, "900 K": 3e+20}, "seebeck_coefficient_at_that_power_factor_microvolt_per_K": {"300 K": -93, "600 K": -146, "900 K": -165}, "with_a_coefficient_of_at_least_100_microvolt_per_K": {"highest_power_factor_over_relaxation_time_1e10_W_per_m_K2_s": {"300 K": 7.4}, "doping_at_that_power_factor_per_cm3": {"300 K": 2e+20}, "seebeck_coefficient_at_that_power_factor_microvolt_per_K": {"300 K": -101}}, "gap_of_these_bands_eV": 3.49}, "ground_state": {"method": "r²SCAN", "program": "dft", "energy_above_hull_meV_per_atom": 0, "magnetic_order": "none"}, "notes_on_the_results": {"notes": ["The bands are r²SCAN's, corrected by a fit to HSE06's own levels at 47 k-points. Near the edges the fit misses a point that is left out of it by about 8 meV, on average.", "The bands have a gap of 3.49 eV, against a gap of 2.78 eV in r²SCAN with spin–orbit coupling.", "The sums count the calculated bands' states within 1.2 eV of the band edges, with BoltzTraP2's limit on the Fermi function's argument (fd._FD_XMAX) set to 60. For the second set, our script finds the mean squared velocity at each energy in bins of 0.005 meV, on up to eight randomly shifted k-meshes.", "BoltzTraP2 interpolated the bands from 329 k-points that symmetry leaves distinct, and misses further points near the edges by about 2 meV. The crystal's lattice planes lie up to 12.8 Å apart, so each k-point near a band edge was put on a line of 12 across the zone, at right angles to those planes. As a check, the sums were repeated with lines of half as many, and with a Fourier series that is smoother from one line to the next, each time with other random shifts. That changes the given tables of Seebeck coefficients and conductivities by 2% or less, with a coefficient's size taken as at least 86 μV/K and at most 500.", "The highest power factor is sought among the dopings of 10¹⁷ to 10²¹ per cm³ that give the coefficient the carriers' own sign, and leave the Fermi level within 0.5 eV of the gap. At 300 K its coefficient is under 100 μV/K in size, so the carriers' own conduction of heat would leave a poor thermoelectric."]}, "run_times": {"this_property": ["r²SCAN+SOC single point with band energies, 7 runs (28 atoms, 18 k-points): from 18 s (bands at 5 k-points) to 69 s (bands at 51 k-points) on 16 vCPUs (AMD EPYC), summing to 5.0 min.", "Gaussian-process model of a hybrid's correction to the bands, 4 runs: 1 to 3 s each on 4 vCPUs, summing to 8 s.", "HSE06+SOC single point with band energies, 7 runs (28 atoms, 8 k-points, bands at 6 k-points, light settings): 97 s to 2.0 min each on 32 vCPUs (AMD EPYC), summing to 13 min.", "r²SCAN+SOC single point with band energies, 3 runs (28 atoms, 18 k-points, bands at 59 k-points): 62 s to 2.4 min each on 16 vCPUs (Intel Xeon), summing to 5.0 min.", "BoltzTraP2, band interpolation and Boltzmann transport, 3 runs (28 atoms, 24 bands): from 17 s to 21 s (both of those: 329 irreducible k-points) on 4 vCPUs (AMD EPYC), summing to 58 s.", "Together these used 9.6 vCPU-hours."]}}